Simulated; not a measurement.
{"material": "amorphous SiO₂/largely crystalline HfO₂ with an oxide layer of 75% Ge and 25% Ta", "family": "dipole layers between amorphous silica and largely crystalline hafnia", "design": {"dopant": "Ta", "codopant": "Ge", "share": 75}, "added_cations_1e14_per_cm2": {"Ge": 5.44, "Ta": 1.81}, "method": "Learned potentials made this structure. NEP89 quenched the two films, and PET-MAD relaxed them, and then, with every mass set to 25 u, melted the middle of the stack at 5000 K, held it at 3200 K for 4.5 ps, cooled it to 1400 K in 9 ps and then to 100 K, and relaxed it. r²SCAN at 500 eV (PAW, Γ point, dipole correction) then relaxed it for up to 12 steps, towards 0.12 eV/Å. Atoms tagged 0 stayed where the potentials put them, and those tagged 2 moved as one body. The undoped stacks' and crystalline oxides' values were calculated beforehand in the DFT code, with the same PAW files. A threshold shift is the vacuum step of a blank, which is the same stack with a layer of HfO₂, less this stack's.", "check_against_measurements": "This method missed its check: for six elements, differences between mean shifts were 0.32 V off, where 0.25 was allowed and predicting no change gives 0.44. That supports a large change's direction, and not its size. The other quantities are unchecked. No measured shift was compared for Ge.", "limits": "There is no silicon channel, gate metal or fixed charge, and the layer was put at the interface by hand. The potentials have no explicit long-range electrostatics. PET-MAD's energies favour large dipoles more than r²SCAN's do, so it probably exaggerates differences between layers. The slab's free faces can set its gap. The melt's height is fixed by an assumed volume for each oxide, which the added thickness mostly repeats.", "note": "This is one small glass. Its step scatters from glass to glass by 0.6 to 1.2 V, depending on the layer, so only the mean of many is a prediction. A state's shares are as the DFT code divides it among the atoms, and another division would give other shares.", "zero_of_the_shifts": "The blank only adds HfO₂ to HfO₂, which should shift nothing, yet its vacuum step lies 0.26 ± 0.05 V from that of the stack with no layer, for an unknown cause. So the zero of these shifts is unsure by about that much, and those from the blank were mostly more negative than the measured ones. This layer's mean shift is negative from the blank and positive from the stack with no layer, so the calculation doesn't show which way it moves a threshold.", "threshold_shift_of_all_cells_V": {"mean": -0.209, "standard_error": 0.072, "cells": 126, "mean_from_the_stack_with_no_layer": 0.06}, "r2SCAN": {"vacuum_step_hafnia_less_silica_eV": -1.925, "slab_gap_eV": 4.154, "highest_filled_state_shares": {"O": 0.95, "Si": 0.0, "Hf": 0.03, "Ge": 0.01, "Ta": 0.0}, "lowest_empty_state_shares": {"O": 0.54, "Si": 0.01, "Hf": 0.16, "Ge": 0.21, "Ta": 0.08}, "threshold_shift_V": -0.46, "largest_force_left_eV_per_angstrom": 0.226, "dopants": {"Ge": {"effective_coordination_number": 3.96, "oxygen_bond_angstrom": 1.753, "share_of_its_oxygens_on_Si": 0.2, "share_of_its_oxygens_on_Hf": 0.6}, "Ta": {"effective_coordination_number": 4.83, "oxygen_bond_angstrom": 1.929, "share_of_its_oxygens_on_Si": 0.18, "share_of_its_oxygens_on_Hf": 0.82}}, "Si_O_Si_bridges": 43, "oxygens_on_one_Si": 10, "O_O_bonds": 0}, "structure_from_the_learned_potentials": {"cell_angstrom": [10.5, 10.5, 29.0], "elements": "O Si Si Si O O O Si O O O Si Si O Si O Si Si Si O Si O O Si O O O Si Si O O O O O Si O O Si O O Si O O O O Si O O Si O O O O Si O Si O O O Si Si O O Si O O O O O O O O Hf O O Hf O O O O Hf O O Hf Hf O Hf O O O Hf O Hf O O O O O Hf O Hf O O O Hf O O Hf O O Hf Hf O O Hf O O O O Hf Hf O O O O Hf O Hf O O Hf O O O Hf O O O Hf O Hf O O Hf Ge O O O Ge Ge O Ge O Ta O O O O Ge O O O O O O Ta Ge O O", "tags": "1110001111100100011011100101100111000101100000110010101100000111001000012121221112122112221111122121211122121111212222112211112222121122222211211111111111111111111111111", "positions_angstrom": [[3.368, 3.168, 12.054], [4.125, 4.308, 11.211], [6.471, 7.257, 8.976], [1.159, 3.825, 5.803], [6.919, 7.622, 5.819], [6.469, 1.469, 6.04], [10.327, 4.166, 9.729], [10.022, 4.39, 11.303], [10.223, 1.359, 15.941], [7.996, 1.152, 11.02], [5.011, 2.309, 14.009], [8.874, 3.632, 6.128], [10.361, 4.846, 8.304], [0.599, 5.53, 11.825], [3.841, 4.795, 5.607], [1.033, 4.197, 7.39], [7.846, 0.888, 6.717], [7.131, 1.433, 9.673], [4.779, 9.78, 9.715], [4.77, 3.497, 5.208], [7.066, 4.539, 10.603], [10.37, 0.796, 10.352], [5.033, 5.443, 14.138], [8.081, 8.376, 6.702], [1.217, 0.791, 8.04], [8.442, 4.766, 11.46], [1.856, 8.238, 7.22], [2.08, 6.153, 12.212], [0.678, 10.357, 9.314], [8.982, 2.022, 6.422], [10.392, 9.069, 8.672], [5.719, 4.495, 11.518], [5.604, 8.378, 9.736], [3.32, 7.125, 15.375], [2.26, 1.358, 6.937], [3.602, 4.779, 7.206], [3.718, 9.927, 8.43], [9.502, 1.4, 11.592], [2.317, 4.683, 5.014], [7.122, 3.104, 9.768], [6.662, 9.125, 15.279], [7.567, 8.204, 8.262], [1.594, 2.268, 5.788], [10.159, 4.002, 5.177], [4.715, 6.122, 5.285], [6.066, 3.047, 6.091], [3.266, 5.71, 11.207], [5.69, 0.65, 9.782], [0.318, 7.854, 7.696], [0.245, 6.421, 8.47], [1.67, 9.575, 10.347], [8.157, 9.908, 6.161], [4.284, 10.299, 18.055], [4.162, 3.597, 8.148], [10.118, 2.887, 11.908], [3.557, 5.653, 14.827], [7.372, 3.883, 5.566], [3.384, 2.216, 7.749], [7.768, 0.681, 8.303], [3.17, 9.232, 7.054], [5.41, 7.195, 6.295], [4.052, 3.865, 9.674], [6.997, 5.964, 9.785], [2.54, 9.439, 11.694], [5.585, 6.609, 7.81], [2.811, 0.039, 6.16], [6.305, 7.858, 14.337], [9.612, 7.793, 6.575], [8.996, 4.578, 7.451], [4.389, 8.449, 6.363], [5.712, 3.369, 7.663], [4.045, 9.592, 11.139], [4.127, 10.492, 23.557], [6.771, 0.038, 18.643], [5.6, 10.493, 22.172], [2.99, 10.406, 19.863], [2.835, 8.75, 23.929], [8.12, 6.991, 21.978], [6.166, 8.745, 16.737], [6.107, 5.592, 16.519], [0.053, 8.386, 17.912], [8.123, 3.492, 21.979], [9.678, 10.31, 18.353], [4.128, 3.493, 23.56], [6.712, 5.245, 22.463], [4.2, 8.835, 20.085], [0.258, 1.495, 18.51], [5.595, 6.994, 22.17], [0.028, 1.742, 23.98], [0.028, 8.744, 23.982], [5.692, 1.849, 18.709], [6.865, 5.253, 20.366], [8.359, 3.429, 19.836], [6.992, 1.798, 20.372], [9.464, 6.89, 17.155], [2.874, 10.494, 21.971], [5.275, 8.741, 23.985], [1.657, 8.851, 20.363], [9.379, 3.492, 23.56], [4.522, 6.79, 18.753], [1.461, 5.247, 22.458], [1.563, 1.719, 20.195], [1.8, 0.091, 18.06], [7.774, 2.438, 15.097], [1.465, 1.745, 22.457], [0.344, 6.996, 22.167], [1.705, 2.859, 14.519], [6.715, 1.743, 22.465], [4.083, 1.658, 19.948], [7.009, 8.703, 20.375], [5.729, 8.664, 18.671], [5.831, 5.282, 18.394], [5.599, 3.494, 22.173], [8.103, 5.833, 14.643], [1.464, 8.745, 22.455], [0.348, 10.494, 22.166], [0.026, 5.244, 23.982], [5.273, 5.244, 23.986], [3.256, 4.581, 16.032], [2.794, 3.4, 19.761], [9.377, 6.993, 23.559], [8.126, 10.487, 21.979], [1.684, 3.036, 17.855], [0.389, 6.693, 14.847], [3.239, 1.677, 16.065], [8.299, 10.41, 19.88], [2.872, 3.495, 21.976], [9.382, 10.491, 23.559], [8.086, 5.245, 23.933], [8.088, 1.745, 23.934], [1.698, 8.174, 14.783], [2.832, 5.249, 23.929], [8.301, 9.399, 15.181], [9.366, 5.254, 19.778], [6.713, 8.743, 22.463], [2.868, 7.002, 21.973], [0.347, 3.495, 22.167], [2.836, 1.746, 23.928], [4.124, 6.995, 23.558], [5.276, 1.743, 23.985], [2.816, 7.171, 19.779], [2.933, 9.678, 15.389], [8.086, 8.742, 23.936], [3.142, 1.896, 13.516], [6.41, 6.203, 14.925], [2.228, 7.866, 12.414], [0.38, 9.242, 13.612], [2.091, 5.245, 20.232], [2.261, 3.167, 16.155], [3.092, 0.093, 16.792], [5.695, 1.88, 16.776], [9.547, 5.978, 15.642], [2.47, 5.489, 13.621], [9.853, 10.291, 14.69], [2.444, 0.169, 12.746], [10.013, 4.263, 15.785], [6.933, 3.514, 18.463], [9.485, 1.696, 20.09], [6.145, 1.697, 15.145], [9.445, 8.276, 19.718], [9.453, 0.776, 13.097], [6.079, 0.004, 14.677], [4.409, 3.852, 18.757], [1.738, 7.471, 18.153], [9.28, 2.799, 17.892], [8.31, 6.784, 19.97], [9.148, 2.791, 16.114], [7.122, 6.998, 18.539], [0.397, 9.204, 16.09]]}, "structure_after_r2SCAN": {"cell_angstrom": [10.5, 10.5, 29.0], "elements": "O Si Si Si O O O Si O O O Si Si O Si O Si Si Si O Si O O Si O O O Si Si O O O O O Si O O Si O O Si O O O O Si O O Si O O O O Si O Si O O O Si Si O O Si O O O O O O O O Hf O O Hf O O O O Hf O O Hf Hf O Hf O O O Hf O Hf O O O O O Hf O Hf O O O Hf O O Hf O O Hf Hf O O Hf O O O O Hf Hf O O O O Hf O Hf O O Hf O O O Hf O O O Hf O Hf O O Hf Ge O O O Ge Ge O Ge O Ta O O O O Ge O O O O O O Ta Ge O O", "tags": "1110001111100100011011100101100111000101100000110010101100000111001000012121221112122112221111122121211122121111212222112211112222121122222211211111111111111111111111111", "positions_angstrom": [[3.284, 3.168, 12.043], [4.079, 4.307, 11.218], [6.468, 7.253, 8.978], [1.159, 3.825, 5.803], [6.919, 7.622, 5.819], [6.469, 1.469, 6.04], [10.284, 4.128, 9.712], [9.972, 4.353, 11.281], [9.888, 1.262, 16.004], [8.001, 1.134, 10.998], [4.675, 2.171, 14.218], [8.874, 3.632, 6.128], [10.361, 4.846, 8.304], [0.512, 5.529, 11.763], [3.841, 4.795, 5.607], [1.033, 4.197, 7.39], [7.846, 0.888, 6.717], [7.116, 1.418, 9.666], [4.765, 9.765, 9.72], [4.77, 3.497, 5.208], [7.015, 4.516, 10.606], [10.398, 0.754, 10.389], [4.753, 5.381, 14.106], [8.081, 8.376, 6.702], [1.217, 0.791, 8.04], [8.395, 4.71, 11.46], [1.856, 8.238, 7.22], [1.975, 6.161, 12.182], [0.681, 10.351, 9.297], [8.982, 2.022, 6.422], [10.392, 9.069, 8.672], [5.673, 4.465, 11.542], [5.592, 8.368, 9.737], [3.134, 7.155, 15.374], [2.26, 1.358, 6.937], [3.602, 4.779, 7.206], [3.718, 9.927, 8.43], [9.494, 1.366, 11.595], [2.317, 4.683, 5.014], [7.071, 3.083, 9.777], [6.425, 9.033, 15.222], [7.567, 8.204, 8.262], [1.594, 2.268, 5.788], [10.159, 4.002, 5.177], [4.715, 6.122, 5.285], [6.066, 3.047, 6.091], [3.215, 5.692, 11.255], [5.682, 0.63, 9.796], [0.318, 7.854, 7.696], [0.245, 6.421, 8.47], [1.708, 9.531, 10.244], [8.157, 9.908, 6.161], [3.86, 10.05, 18.059], [4.162, 3.597, 8.148], [10.116, 2.857, 11.908], [3.311, 5.656, 14.837], [7.372, 3.883, 5.566], [3.384, 2.216, 7.749], [7.768, 0.681, 8.303], [3.17, 9.232, 7.054], [5.41, 7.195, 6.295], [4.032, 3.881, 9.675], [6.957, 5.951, 9.805], [2.498, 9.365, 11.627], [5.585, 6.609, 7.81], [2.811, 0.039, 6.16], [6.134, 7.73, 14.316], [9.612, 7.793, 6.575], [8.996, 4.578, 7.451], [4.389, 8.449, 6.363], [5.712, 3.369, 7.663], [4.03, 9.579, 11.153], [3.554, 10.353, 23.508], [6.28, -0.119, 18.808], [5.026, 10.354, 22.124], [2.516, 10.251, 19.844], [2.261, 8.611, 23.881], [7.546, 6.853, 21.929], [5.898, 8.735, 16.696], [5.727, 5.488, 16.461], [-0.314, 8.277, 18.0], [7.549, 3.354, 21.93], [9.271, 10.173, 18.335], [3.554, 3.354, 23.511], [6.138, 5.107, 22.415], [3.703, 8.672, 20.094], [-0.232, 1.41, 18.47], [5.021, 6.855, 22.121], [-0.545, 1.604, 23.932], [-0.546, 8.605, 23.934], [5.179, 1.73, 18.593], [6.294, 5.156, 20.304], [7.784, 3.264, 19.784], [6.336, 1.822, 20.326], [9.129, 6.774, 17.195], [2.3, 10.355, 21.923], [4.702, 8.603, 23.937], [1.098, 8.695, 20.246], [8.806, 3.354, 23.512], [4.061, 6.678, 18.693], [0.887, 5.108, 22.41], [1.008, 1.614, 20.182], [1.391, 0.072, 18.04], [7.543, 2.378, 14.915], [0.891, 1.606, 22.408], [-0.23, 6.857, 22.119], [1.696, 2.45, 14.778], [6.141, 1.604, 22.417], [3.548, 1.505, 19.871], [6.489, 8.464, 20.341], [5.266, 8.522, 18.608], [5.347, 5.158, 18.324], [5.026, 3.355, 22.124], [7.852, 5.672, 14.684], [0.89, 8.606, 22.407], [-0.225, 10.356, 22.118], [-0.548, 5.106, 23.934], [4.699, 5.105, 23.937], [2.933, 4.609, 16.057], [2.3, 3.259, 19.741], [8.804, 6.855, 23.511], [7.552, 10.348, 21.931], [1.213, 3.01, 17.86], [0.144, 6.618, 14.945], [3.323, 1.813, 16.859], [7.887, 10.161, 19.857], [2.298, 3.356, 21.927], [8.808, 10.352, 23.51], [7.512, 5.107, 23.885], [7.515, 1.606, 23.886], [1.409, 8.126, 14.959], [2.258, 5.11, 23.88], [8.065, 9.358, 15.152], [8.812, 5.097, 19.796], [6.139, 8.605, 22.414], [2.294, 6.864, 21.925], [-0.227, 3.357, 22.119], [2.262, 1.607, 23.88], [3.551, 6.856, 23.509], [4.702, 1.604, 23.937], [2.358, 7.021, 19.723], [2.513, 9.936, 15.34], [7.512, 8.604, 23.887], [2.962, 1.813, 13.396], [6.165, 6.084, 14.901], [2.12, 7.84, 12.298], [0.225, 9.133, 13.691], [1.593, 5.124, 20.188], [2.161, 3.084, 16.34], [2.744, 0.14, 16.848], [5.872, 1.376, 16.778], [9.29, 5.862, 15.689], [2.216, 5.513, 13.638], [9.642, 10.221, 14.709], [2.282, 0.099, 12.646], [9.77, 4.149, 15.752], [6.416, 3.404, 18.349], [8.893, 1.53, 20.016], [5.995, 1.482, 15.096], [8.92, 8.16, 19.717], [9.397, 0.741, 13.103], [5.866, -0.151, 14.451], [3.909, 3.757, 18.739], [1.407, 7.373, 18.025], [8.816, 2.734, 17.842], [7.77, 6.64, 19.929], [8.828, 2.721, 16.063], [6.665, 6.85, 18.44], [0.08, 9.112, 16.186]]}, "run_times": ["melt and quench of 2 cells with the learned potential PET-MAD, 64 runs (169 atoms): 2,138 to 6,758 s each on 4 vCPUs (AMD EPYC, Intel Xeon).", "r²SCAN relaxation, 127 runs (169 atoms): 109 to 902 s each on 16 vCPUs (AMD EPYC, Intel Xeon).", "HSE06 single point, 4 runs (169 atoms): 449 to 876 s each on 16 vCPUs (AMD EPYC, Intel Xeon)."]}